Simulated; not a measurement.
{"formula": "HfNb2Mo8", "space_group": "C2/m", "property": "electric field gradients and quadrupole couplings", "method": {"name": "r²SCAN", "program": "dft", "known_error": "In our tests on 74 crystals, 83 quadrupole couplings of various elements lay typically 10% from the measured ones, and within 25% four times in five, though small ones can be far off."}, "notes": ["The gradients are for atoms at rest. Vzz is the tensor's principal value of largest size. A coupling is the size of eQVzz/h, for the isotope's tabulated quadrupole moment Q (Stone, IAEA, INDC(NDS)-0833, 2021). A site's number counts its element's sites in the structure's order.", "Spin–orbit coupling is left out, which can move the gradients at and beside Hf. In our tests it moved some heavy elements' by next to nothing, and Bi's in Bi₂Se₃ by over half."], "caution": "Some of these results are doubtful; see the notes after them.", "structure": {"cell": {"a": 16.355, "b": 3.195, "c": 7.163, "beta": 105.24}, "sites": [["Hf", "2a", 0, 0, 0], ["Nb", "4i", 0.2724, 0, 0.3576], ["Mo", "4i", 0.0894, 0, 0.4528], ["Mo", "4i", 0.1801, 0, 0.9116], ["Mo", "4i", 0.3608, 0, 0.8155], ["Mo", "4i", 0.453, 0, 0.2819]], "relaxed_in": "r²SCAN", "starting_structure": "a calculated one from the Alexandria database"}, "values": {"sites": {"Hf": {"Vzz_1e21_V_per_m2": null}, "Nb": {"Vzz_1e21_V_per_m2": -1.43, "asymmetry": 0.59, "Vzz_axis": "at 36° to its shortest bond (to Mo)", "isotope": "93Nb", "quadrupole_coupling_size_MHz": 11.0, "highest_NQR_line_MHz": 1.79}, "Mo1": {"Vzz_1e21_V_per_m2": -1.43, "asymmetry": 0.35, "isotope": "95Mo", "quadrupole_coupling_size_MHz": 0.759, "highest_NQR_line_MHz": 0.222}, "Mo2": {"Vzz_1e21_V_per_m2": -1.49, "asymmetry": 0.16, "isotope": "95Mo", "quadrupole_coupling_size_MHz": 0.79, "highest_NQR_line_MHz": 0.236}, "Mo3": {"Vzz_1e21_V_per_m2": 3.74, "asymmetry": 0.11, "isotope": "95Mo", "quadrupole_coupling_size_MHz": 1.99, "highest_NQR_line_MHz": 0.596}, "Mo4": {"Vzz_1e21_V_per_m2": -1.97, "asymmetry": 0.43, "isotope": "95Mo", "quadrupole_coupling_size_MHz": 1.05, "highest_NQR_line_MHz": 0.304}}}, "ground_state": {"method": "r²SCAN", "program": "dft", "energy_above_hull_meV_per_atom": 39, "magnetic_order": "none"}, "notes_on_the_results": {"notes": ["In 10²¹ V/m², Vzz comes out as −0.75 (asymmetry 0.22) at Hf. That isn't given as a value, since it changes much with the k-points.", "At Nb, a coarser mesh of k-points changes the gradient by 8%.", "By Löwdin's projections, Nb's d orbitals hold 4.30 electrons, and dxy + dx²−y² − (dxz + dyz)/2 − dz² is +0.02, with z along the axis of Vzz. These counts move charge from anions to cations, so they compare only between sites with like neighbours, and to about 0.03 electron. A positive imbalance makes Vzz more positive, but uneven p orbitals, which aren't counted, often outweigh it.", "At Mo1, Mo2, Mo3 and Mo4, a coarser mesh of k-points may change the gradient by up to a quarter, or by 0.04 × 10²¹ V/m² where it is small."]}, "run_times": {"this_property": ["r²SCAN single point with electric field gradients, 2 runs (11 atoms): 12 s (560 k-points) and 28 s (1,323 k-points) on 16 vCPUs (AMD EPYC).", "r²SCAN single point (11 atoms, 560 k-points): 16 s on 16 vCPUs (AMD EPYC).", "Together these used 15 vCPU-minutes."]}}